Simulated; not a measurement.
{"material": "ZrO2 with Y on 6.25% of the cation sites and F on 3.12% of the anion sites, stress-free", "series": ["Fluorite oxides with 2 Y on cation sites and 2 F on anion sites, in a cell of 32 formula units, stress-free: the host changes", "ZrO2 with 2 X on cation sites and 2 F on anion sites, in a cell of 32 formula units, stress-free: the element X changes", "ZrO2 with n Y on cation sites and n F on anion sites, in a cell of 32 formula units, stress-free: the number n changes", "ZrO2 with 2 Y on cation sites and 2 X on anion sites, in a cell of 32 formula units, stress-free: the element X changes"], "method": "Plane-wave PAW DFT in our DFT code, with static nuclei, in a neutral periodic cell of 32 formula units, Zr30Y2O62F2. Structures were searched with the learned potential PET-MAD, which also proposed the steps, and relaxed on r²SCAN+rVV10's forces at the k-point (¼, ¼, ¼). Values in r²SCAN, PBEsol and LDA are each relaxed again in that functional, on its own lattice, and HSE06's are single points on the r²SCAN+rVV10 structures. Energies, gaps and charges are taken on four k-points that include Γ, after a search for lower electronic states, which also tries spin in the main method, and in the others if the gap is narrow. A gap is between the last filled and the first empty level there, a defect's included. The smooth cutoff is centred at 570 eV, or 510 eV in HSE06. The cell's edges are free and its angles held, but for the monoclinic phase's own. The polar phase's long axis is a, its polar and spacer layers alternate along b, and its polar axis is c. Space groups are those of the pure oxides. Each phase was tested for a plateau by relaxing its atoms further, towards 0.001 eV/Å, and then its cell if they moved, and any fall of over 0.5 meV per formula unit was kept. The cations are in one fixed quasi-random arrangement. Coordinations are Hoppe's effective ones, with their weighted bond lengths. PET-MAD tried each compensating vacancy or guest anion on each site in turn, separately in each stress-free phase. The search for the tetragonal phase leans against forms in which Hf and Zr lose their eighth bond, and of two searches for a sevenfold phase, one that keeps it whole is preferred to one that half collapses. Two cells' levels are lined up by the mean electrostatic potential at their O atoms. There is no vibrational, surface or interface energy.", "known_errors": ["The checks against measurements give mean differences, for r²SCAN+rVV10 unless another method is named. Our marks were set beforehand. A value's is in brackets, and changes between compositions or stresses have to be within 50% of their size, with 80% going the right way.", "The polar phase's lattice constants, against measured ones of HfO2 with Ce, Y or Zr and of ZrO2: 0.6% off on 16 values (mark 1%). This met our marks.", "The HSE06 gap, against a film of Hf0.5Zr0.5O2: 6% too high on 1 value (mark 10%). This met our marks.", "The tetragonal phase's energy over the monoclinic's at 0 K, against the heats of that change in hot HfO2 and ZrO2: 28% too high on 2 values (mark 30%); the change is 98% off. This missed our marks.", "Whether the dopants with which one lab found a high remanent polarisation (Y, La, Sr, Ba, Nd, Sm and Er) favour polar over monoclinic HfO2, at 6.25%, more than those with a low one (Al, Ga, In, Mg, Co and Ni): 42 of 42 pairs go the right way. This met our marks. The order within either group wasn't tested.", "Which way HfO2's phases move with more Y, Sr, Ba, Mg or Ce, against experiment: 5 of 6 go the right way. This met our marks. The wrong one is Mg's.", "Other dopants weren't checked, nor the effects of vacancies or strain.", "VASP's r²SCAN+rVV10 differs by 6% on 23 energies (of 36 meV per formula unit on average).", "In undoped crystals, on 33 energies (of 47 meV per formula unit on average), the differences from the RPA are 6% for r²SCAN+rVV10, 33% for r²SCAN, 13% for PBEsol, 35% for LDA and 50% for HSE06.", "A doped cell's stress-free phases are searched twice, the second time harder. So a lower form may remain.", "Another quasi-random arrangement of the dopants changed 84 energies between phases by 24% on average, and 28 meV per formula unit at most."], "energy_over_the_polar_phase_meV_per_formula_unit": {"monoclinic (P2₁/c)": {"r²SCAN+rVV10": -25.8, "r²SCAN": -42.1, "PBEsol": -44.7, "LDA": -31.4, "HSE06": -55.9, "methods_agree_on_the_sign": "yes"}, "antipolar orthorhombic (Pbca)": {"r²SCAN+rVV10": -11.4, "r²SCAN": -7.6, "PBEsol": -8.9, "LDA": -11.1, "HSE06": -5.0, "methods_agree_on_the_sign": "yes"}, "tetragonal (P4₂/nmc)": {"r²SCAN+rVV10": 26.2, "r²SCAN": 29.8, "PBEsol": 25.6, "LDA": 9.6, "HSE06": 31.6, "methods_agree_on_the_sign": "yes"}}, "lowest_of_these": {"r²SCAN+rVV10": "monoclinic", "r²SCAN": "monoclinic", "PBEsol": "monoclinic", "LDA": "monoclinic", "HSE06": "monoclinic"}, "r²SCAN+rVV10_over_the_polar_phase_in_two_other_quasi_random_arrangements_searched_once_meV_per_formula_unit": [{"monoclinic": -30.1, "antipolar": -14.5, "tetragonal": 23.4}, {"monoclinic": -29.3, "antipolar": -11.2, "tetragonal": 24.0}], "changes": {"from": "ZrO2, stress-free", "the monoclinic (P2₁/c) phase's energy over the polar phase's, in meV per formula unit": {"r²SCAN+rVV10": 8.4, "r²SCAN": 8.3, "PBEsol": 8.0, "LDA": 8.1, "HSE06": 6.8, "methods_agree_on_the_sign": "yes"}, "the antipolar orthorhombic (Pbca) phase's energy over the polar phase's, in meV per formula unit": {"r²SCAN+rVV10": 2.4, "r²SCAN": 2.4, "PBEsol": 2.3, "LDA": 2.1, "HSE06": 2.4, "methods_agree_on_the_sign": "yes"}, "the tetragonal (P4₂/nmc) phase's energy over the polar phase's, in meV per formula unit": {"r²SCAN+rVV10": -0.6, "r²SCAN": -0.6, "PBEsol": -0.4, "LDA": -0.5, "HSE06": -0.1, "methods_agree_on_the_sign": "too close to tell"}, "the polar phase's gap, in eV": {"r²SCAN+rVV10": 0.03, "r²SCAN": 0.03, "PBEsol": 0.02, "LDA": 0.02, "HSE06": 0.02, "methods_agree_on_the_sign": "too close to tell"}, "the polar phase's last filled and first empty levels, in eV": {"HSE06": [-0.03, 0.0]}}, "phases": {"polar orthorhombic (Pca2₁)": {"search": "PET-MAD relaxed 171 starts, of which 171 kept this phase, and r²SCAN+rVV10 refined 17.", "r²SCAN+rVV10": {"a_b_c_A": [5.287, 5.078, 5.108], "volume_per_cation_site_A3": 34.28, "by_element": {"Y": {"coordination": 6.9, "bond_A": 2.255, "bader_charge_e": 2.26}, "Zr": {"coordination": 6.7, "bond_A": 2.147, "bader_charge_e": 2.69}, "O": {"coordination": 3.4, "bond_A": 2.149, "bader_charge_e": -1.35}, "F": {"coordination": 3.0, "bond_A": 2.221, "bader_charge_e": -0.82}}, "mean_anion_shifts_from_fluorite_A": {"tetragonal_along_a": 0.357, "polar_along_c": 0.284, "antipolar_along_c": 0.28}, "rms_shift_from_the_pure_phase_A": 0.07}, "r²SCAN": {"a_b_c_A": [5.303, 5.089, 5.123]}, "PBEsol": {"a_b_c_A": [5.273, 5.067, 5.096]}, "LDA": {"a_b_c_A": [5.228, 5.032, 5.055]}, "gap_eV": {"r²SCAN+rVV10": 4.43, "r²SCAN": 4.43, "PBEsol": 3.89, "LDA": 3.92, "HSE06": 5.54}, "lowest_sites_found": [{"what": "F", "bonded_sites": ["Y", "Zr", "Zr"], "nearest_dopant_A": 2.0}, {"what": "F", "bonded_sites": ["Y", "Zr", "Zr"], "nearest_dopant_A": 2.0}]}, "monoclinic (P2₁/c)": {"search": "PET-MAD relaxed 171 starts, of which 171 kept this phase, and r²SCAN+rVV10 refined 17.", "r²SCAN+rVV10": {"a_b_c_A": [5.325, 5.159, 5.232], "angles_deg": [90.0, 90.0, 99.1], "volume_per_cation_site_A3": 35.49, "by_element": {"Y": {"coordination": 6.9, "bond_A": 2.245, "bader_charge_e": 2.25}, "Zr": {"coordination": 6.7, "bond_A": 2.143, "bader_charge_e": 2.68}, "O": {"coordination": 3.4, "bond_A": 2.147, "bader_charge_e": -1.34}, "F": {"coordination": 2.9, "bond_A": 2.2, "bader_charge_e": -0.81}}}, "r²SCAN": {"a_b_c_A": [5.358, 5.181, 5.228], "angles_deg": [90.0, 90.0, 99.3]}, "PBEsol": {"a_b_c_A": [5.321, 5.155, 5.216], "angles_deg": [90.0, 90.0, 99.5]}, "LDA": {"a_b_c_A": [5.265, 5.111, 5.186], "angles_deg": [90.0, 90.0, 99.4]}, "gap_eV": {"r²SCAN+rVV10": 4.22, "r²SCAN": 4.26, "PBEsol": 3.69, "LDA": 3.69, "HSE06": 5.3}, "last_filled_and_first_empty_levels'_shifts_from_the_polar_phase_eV": {"HSE06": [0.0, -0.25]}, "lowest_sites_found": [{"what": "F", "bonded_sites": ["Y", "Zr", "Zr"], "nearest_dopant_A": 2.0}, {"what": "F", "bonded_sites": ["Y", "Zr", "Zr"], "nearest_dopant_A": 2.0}]}, "antipolar orthorhombic (Pbca)": {"search": "PET-MAD relaxed 171 starts, of which 171 kept this phase, and r²SCAN+rVV10 refined 16.", "r²SCAN+rVV10": {"a_b_c_A": [5.275, 5.049, 5.108], "volume_per_cation_site_A3": 34.02, "by_element": {"Y": {"coordination": 7.0, "bond_A": 2.253, "bader_charge_e": 2.26}, "Zr": {"coordination": 6.8, "bond_A": 2.15, "bader_charge_e": 2.69}, "O": {"coordination": 3.4, "bond_A": 2.151, "bader_charge_e": -1.35}, "F": {"coordination": 3.0, "bond_A": 2.225, "bader_charge_e": -0.82}}}, "r²SCAN": {"a_b_c_A": [5.285, 5.062, 5.123]}, "PBEsol": {"a_b_c_A": [5.263, 5.039, 5.096]}, "LDA": {"a_b_c_A": [5.225, 5.003, 5.055]}, "gap_eV": {"r²SCAN+rVV10": 4.34, "r²SCAN": 4.32, "PBEsol": 3.79, "LDA": 3.82, "HSE06": 5.45}, "last_filled_and_first_empty_levels'_shifts_from_the_polar_phase_eV": {"HSE06": [-0.11, -0.2]}, "lowest_sites_found": [{"what": "F", "bonded_sites": ["Y", "Zr", "Zr"], "nearest_dopant_A": 2.0}, {"what": "F", "bonded_sites": ["Y", "Zr", "Zr"], "nearest_dopant_A": 2.0}]}, "tetragonal (P4₂/nmc)": {"search": "PET-MAD relaxed 171 starts, of which 171 kept this phase, and r²SCAN+rVV10 refined 18.", "r²SCAN+rVV10": {"a_b_c_A": [5.216, 5.102, 5.104], "volume_per_cation_site_A3": 33.96, "by_element": {"Y": {"coordination": 7.6, "bond_A": 2.288, "bader_charge_e": 2.27}, "Zr": {"coordination": 6.6, "bond_A": 2.153, "bader_charge_e": 2.7}, "O": {"coordination": 3.3, "bond_A": 2.158, "bader_charge_e": -1.35}, "F": {"coordination": 3.2, "bond_A": 2.255, "bader_charge_e": -0.82}}, "rms_shift_from_the_pure_phase_A": 0.1, "share_of_Hf_and_Zr_with_eight_bonds_of_those_that_vacancies_allow": 0.97}, "r²SCAN": {"a_b_c_A": [5.242, 5.114, 5.116]}, "PBEsol": {"a_b_c_A": [5.194, 5.089, 5.092]}, "LDA": {"a_b_c_A": [5.124, 5.049, 5.052]}, "gap_eV": {"r²SCAN+rVV10": 4.61, "r²SCAN": 4.62, "PBEsol": 4.03, "LDA": 3.99, "HSE06": 5.73}, "last_filled_and_first_empty_levels'_shifts_from_the_polar_phase_eV": {"HSE06": [-0.18, 0.01]}, "lowest_sites_found": [{"what": "F", "bonded_sites": ["Y", "Zr", "Zr", "Zr"], "nearest_dopant_A": 2.1}, {"what": "F", "bonded_sites": ["Y", "Zr", "Zr", "Zr"], "nearest_dopant_A": 2.1}]}, "non-polar orthorhombic (Pbcn)": {"search": "PET-MAD relaxed 283 starts, of which 171 kept this phase, and r²SCAN+rVV10 refined 18.", "not_found": "In r²SCAN+rVV10 it relaxed to a structure nearer to the tetragonal phase. It ended 0.08 Å rms from the pure tetragonal phase, with 0 atoms over 0.7 Å from its sites, and 4% of the way to the monoclinic phase. That end lies at +28.2 meV per formula unit from the polar phase."}}, "r²SCAN+rVV10_structure_of_the_polar_phase": {"cell_A": [[10.574, 0.0, 0.0], [0.0, 10.155, 0.0], [0.0, 0.0, 10.216]], "fractional_positions": {"Y": "0.0165 0.0135 0.0063; 0.2333 0.5164 0.2532", "Zr": "0.0155 0.0096 0.4984; 0.9841 0.2451 0.2511; 0.9836 0.2418 0.7500; 0.0144 0.5092 0.0006; 0.0162 0.5077 0.4994; 0.9843 0.7424 0.2506; 0.9874 0.7342 0.7403; 0.2358 0.0098 0.2527; 0.2332 0.0068 0.7478; 0.2637 0.2352 0.9896; 0.2650 0.2416 0.5018; 0.2343 0.5071 0.7511; 0.2654 0.7426 0.9993; 0.2669 0.7445 0.5015; 0.5165 0.0073 0.0004; 0.5162 0.0086 0.5012; 0.4928 0.2367 0.2527; 0.4858 0.2407 0.7500; 0.5124 0.5074 0.9992; 0.5140 0.5105 0.4989; 0.4844 0.7437 0.2505; 0.4844 0.7415 0.7501; 0.7385 0.0089 0.2490; 0.7355 0.0086 0.7492; 0.7651 0.2428 0.0001; 0.7661 0.2424 0.5010; 0.7339 0.5084 0.2517; 0.7332 0.5075 0.7497; 0.7571 0.7348 0.0019; 0.7647 0.7428 0.5004", "O": "0.1412 0.1496 0.1282; 0.1159 0.1470 0.3761; 0.1328 0.1427 0.6243; 0.1227 0.1512 0.8701; 0.0612 0.4095 0.1765; 0.1794 0.4080 0.4414; 0.0642 0.4117 0.6845; 0.1860 0.4119 0.9356; 0.1257 0.6561 0.1203; 0.1134 0.6499 0.3800; 0.1346 0.6435 0.6253; 0.1128 0.6422 0.8724; 0.0692 0.9132 0.1983; 0.1872 0.9153 0.4377; 0.0651 0.9077 0.6812; 0.1867 0.9055 0.9238; 0.3878 0.1107 0.1238; 0.3678 0.1104 0.3745; 0.3853 0.1071 0.6246; 0.3676 0.1022 0.8729; 0.4288 0.3458 0.4229; 0.3159 0.3382 0.6835; 0.4319 0.3390 0.9307; 0.3881 0.6113 0.1229; 0.3716 0.6156 0.3812; 0.3837 0.6054 0.6276; 0.3641 0.6067 0.8752; 0.3185 0.8439 0.1785; 0.4330 0.8468 0.4276; 0.3191 0.8406 0.6795; 0.4375 0.8398 0.9296; 0.6358 0.1431 0.1265; 0.6174 0.1436 0.3764; 0.6349 0.1444 0.6262; 0.6147 0.1419 0.8765; 0.5603 0.4088 0.1794; 0.6801 0.4084 0.4290; 0.5653 0.4089 0.6791; 0.6817 0.4097 0.9289; 0.6336 0.6422 0.1264; 0.6164 0.6457 0.3761; 0.6342 0.6434 0.6264; 0.6132 0.6421 0.8762; 0.5707 0.9090 0.1787; 0.6843 0.9098 0.4287; 0.5680 0.9087 0.6785; 0.6894 0.9077 0.9294; 0.8800 0.1158 0.1314; 0.8657 0.1069 0.3779; 0.8844 0.1065 0.6253; 0.8623 0.1101 0.8730; 0.8128 0.3445 0.1798; 0.9302 0.3427 0.4291; 0.8160 0.3416 0.6786; 0.9321 0.3418 0.9291; 0.8804 0.6076 0.1237; 0.8644 0.6078 0.3743; 0.8835 0.6046 0.6230; 0.8631 0.6103 0.8734; 0.8223 0.8460 0.1697; 0.9316 0.8412 0.4326; 0.8183 0.8393 0.6829", "F": "0.3181 0.3347 0.1755; 0.9345 0.8316 0.9260"}}, "run_times": ["one phase's search with PET-MAD, and its r²SCAN+rVV10 relaxations in our DFT code, 20 runs (96 atoms): 885 to 5,591 s each on 4 vCPUs (AMD EPYC).", "tighter r²SCAN+rVV10 relaxations of the phases in our DFT code, 12 runs (96 atoms): 49 to 227 s each on 8 vCPUs (AMD EPYC, Intel Xeon).", "r²SCAN+rVV10 single points in our DFT code, with a search for lower electronic states and Bader charges (96 atoms): 1,504 s on 16 vCPUs (AMD EPYC).", "the phases, bands and saddle relaxed again in r²SCAN, in our DFT code, with steps from PET-MAD (96 atoms): 2,453 s on 8 vCPUs (Intel Xeon).", "tighter r²SCAN relaxations of the phases in our DFT code (96 atoms): 261 s on 8 vCPUs (Intel Xeon).", "r²SCAN single points in our DFT code, with a search for lower electronic states (96 atoms): 770 s on 8 vCPUs (Intel Xeon).", "the phases, bands and saddle relaxed again in PBEsol, in our DFT code, with steps from PET-MAD (96 atoms): 3,754 s on 8 vCPUs (Intel Xeon).", "tighter PBEsol relaxations of the phases in our DFT code (96 atoms): 108 s on 8 vCPUs (AMD EPYC).", "PBEsol single points in our DFT code, with a search for lower electronic states (96 atoms): 196 s on 8 vCPUs (Intel Xeon).", "the phases, bands and saddle relaxed again in LDA, in our DFT code, with steps from PET-MAD (96 atoms): 2,009 s on 8 vCPUs (Intel Xeon).", "tighter LDA relaxations of the phases in our DFT code (96 atoms): 105 s on 8 vCPUs (AMD EPYC).", "LDA single points in our DFT code, with a search for lower electronic states (96 atoms): 182 s on 8 vCPUs (Intel Xeon).", "HSE06 single points in our DFT code, with a search for lower electronic states (96 atoms): 1,893 s on 16 vCPUs (Intel Xeon).", "r²SCAN+rVV10 single points in our DFT code, with a search for lower electronic states, 2 runs (96 atoms): 124 to 180 s each on 16 vCPUs (AMD EPYC 9755, Intel Xeon)."]}